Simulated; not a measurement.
{"formula": "SrLaMo2O8", "space_group": "I-4", "property": "infrared spectrum", "method": {"name": "r²SCAN+U (U = 2.7 eV on Mo), from the harmonic vibrations at Γ and the Born charges, with those charges from Berry phases, and with the electronic permittivity in HSE06", "program": "dft", "known_error": "In our tests of r²SCAN on 200 measured infrared and Raman lines of 41 crystals, half of the frequencies were within 1.6% and nine in ten within 7%, soft ones worst, but no intensity was compared with a measurement; none of those tests was on a magnet."}, "notes": ["In our tests HSE06's electronic permittivity was 5% below the measured one in MnO, and 7 to 25% below PBEsol+U's in four oxides.", "By symmetry, the optical modes are 6A, seen in Raman spectra alone; and 9B + 9E, seen in both Raman and infrared spectra.", "Only a few kinds of bond are examined in naming a mode's motion, so it may also stretch others.", "The magnetic order has less symmetry than the atoms, and the modes are averaged over its domains, so any splitting that it causes is left out.", "The lines are at their harmonic, transverse frequencies. Stability away from Γ wasn't calculated. Intensities are areas, averaged over directions and for a mole of the formula as it's written. A relative one has the largest as 100, and is null where symmetry forbids the line. Brackets give the direction of the field that is absorbed. Only the main shares of the kinetic energy are given.", "The remaining notes are on the crystal's structure and ground state.", "The gap in r²SCAN+U may be too narrow, but a U on Mo or W can also open a gap in a crystal that is really a metal.", "r²SCAN+U can choose the wrong magnetic order, or give one to a crystal that really has none.", "A U can give moments to a compound with one d electron that really has none, as it does the metal SrVO₃, and VO₂, whose ions really pair."], "caution": "Some of these results are doubtful; see the notes after them.", "structure": {"cell": {"a": 5.398, "c": 11.857}, "sites": [["Sr", "2a", 0, 0, 0], ["La", "2c", 0, 0.5, 0.25], ["Mo", "2b", 0, 0, 0.5], ["Mo", "2d", 0, 0.5, 0.75], ["O", "8g", 0.1452, 0.2345, 0.4184], ["O", "8g", 0.1585, 0.7513, 0.8269]], "relaxed_in": "r²SCAN+U (U = 2.7 eV on Mo)", "starting_structure": "a calculated one from the Alexandria database"}, "values": {"infrared_active_lines": 18, "strongest_line_cm-1": 671, "its_intensity_km_per_mol": 3092, "total_intensity_km_per_mol": 10798, "highest_polar_longitudinal_frequency_cm-1": 885, "lines": [{"frequency_cm-1": 87, "symmetry": "B (∥ c)", "relative_intensity": 0, "raman_active": true, "kinetic_energy": "Mo 68%, O 18%", "motion": "shifts MoO₄ groups"}, {"frequency_cm-1": 114, "symmetry": "E (⊥ c)", "relative_intensity": 0, "raman_active": true, "kinetic_energy": "La 30%, Sr 29%, Mo 25%"}, {"frequency_cm-1": 133, "symmetry": "E (⊥ c)", "relative_intensity": 20, "raman_active": true, "kinetic_energy": "O 69%, La 22%"}, {"frequency_cm-1": 140, "symmetry": "B (∥ c)", "relative_intensity": 1, "raman_active": true, "kinetic_energy": "Mo 43%, La 33%"}, {"frequency_cm-1": 151, "symmetry": "E (⊥ c)", "relative_intensity": 3, "raman_active": true, "kinetic_energy": "O 35%, Mo 30%, Sr 29%"}, {"frequency_cm-1": 161, "symmetry": "B (∥ c)", "relative_intensity": 1, "raman_active": true, "kinetic_energy": "Sr 64%, La 20%"}, {"frequency_cm-1": 183, "symmetry": "E (⊥ c)", "relative_intensity": 11, "raman_active": true, "kinetic_energy": "O 34%, Mo 31%, Sr 21%"}, {"frequency_cm-1": 193, "symmetry": "A", "relative_intensity": null, "raman_active": true, "kinetic_energy": "O 100%", "motion": "turns MoO₄ groups"}, {"frequency_cm-1": 213, "symmetry": "B (∥ c)", "relative_intensity": 22, "raman_active": true, "kinetic_energy": "O 85%", "motion": "bends MoO₄ groups"}, {"frequency_cm-1": 239, "symmetry": "A", "relative_intensity": null, "raman_active": true, "kinetic_energy": "O 100%", "motion": "turns MoO₄ groups"}, {"frequency_cm-1": 263, "symmetry": "E (⊥ c)", "relative_intensity": 3, "raman_active": true, "kinetic_energy": "O 85%", "motion": "turns MoO₄ groups"}, {"frequency_cm-1": 307, "symmetry": "E (⊥ c)", "relative_intensity": 25, "raman_active": true, "kinetic_energy": "O 89%", "motion": "bends MoO₄ groups"}, {"frequency_cm-1": 317, "symmetry": "A", "relative_intensity": null, "raman_active": true, "kinetic_energy": "O 100%", "motion": "bends MoO₄ groups"}, {"frequency_cm-1": 321, "symmetry": "B (∥ c)", "relative_intensity": 0, "raman_active": true, "kinetic_energy": "O 98%", "motion": "bends MoO₄ groups"}, {"frequency_cm-1": 366, "symmetry": "B (∥ c)", "relative_intensity": 1, "raman_active": true, "kinetic_energy": "O 96%", "motion": "bends MoO₄ groups"}, {"frequency_cm-1": 371, "symmetry": "E (⊥ c)", "relative_intensity": 0, "raman_active": true, "kinetic_energy": "O 93%", "motion": "bends MoO₄ groups"}, {"frequency_cm-1": 399, "symmetry": "B (∥ c)", "relative_intensity": 8, "raman_active": true, "kinetic_energy": "O 96%", "motion": "bends MoO₄ groups"}, {"frequency_cm-1": 427, "symmetry": "A", "relative_intensity": null, "raman_active": true, "kinetic_energy": "O 100%", "motion": "bends MoO₄ groups"}, {"frequency_cm-1": 630, "symmetry": "B (∥ c)", "relative_intensity": 40, "raman_active": true, "kinetic_energy": "O 88%", "motion": "stretches Mo–O antisymmetrically"}, {"frequency_cm-1": 671, "symmetry": "E (⊥ c)", "relative_intensity": 100, "raman_active": true, "kinetic_energy": "O 79%, Mo 21%", "motion": "stretches Mo–O antisymmetrically"}, {"frequency_cm-1": 791, "symmetry": "E (⊥ c)", "relative_intensity": 81, "raman_active": true, "kinetic_energy": "O 78%, Mo 22%", "motion": "stretches Mo–O antisymmetrically"}, {"frequency_cm-1": 796, "symmetry": "A", "relative_intensity": null, "raman_active": true, "kinetic_energy": "O 100%", "motion": "stretches Mo–O symmetrically"}, {"frequency_cm-1": 809, "symmetry": "B (∥ c)", "relative_intensity": 32, "raman_active": true, "kinetic_energy": "O 79%, Mo 20%", "motion": "stretches Mo–O antisymmetrically"}, {"frequency_cm-1": 893, "symmetry": "A", "relative_intensity": null, "raman_active": true, "kinetic_energy": "O 100%", "motion": "stretches Mo–O symmetrically"}]}, "ground_state": {"method": "r²SCAN+U", "program": "dft", "energy_above_hull_meV_per_atom": 30, "magnetic_order": "antiferromagnetic"}, "notes_on_the_results": {"notes": ["The second strongest line, at 791 cm⁻¹, is 81% as strong as the strongest, so a small error could make them change places.", "The Born charges, as means over directions and each element's atoms, are 2.82 for Sr, 4.75 for La, 4.70 for Mo and −2.12 for O. A line's dipole needn't follow from the mean Born charges, since their principal values run from −3.91 to −0.99 for O."]}, "run_times": {"this_property": ["r²SCAN+U finite-difference Γ-point phonons with their ground state (24 atoms, 80 k-points, spin-polarised): 42 min on 16 vCPUs (Intel Xeon).", "r²SCAN+U single point with Berry-phase polarisation, 73 runs (24 atoms, 168 k-points, spin-polarised): 44 s to 4.2 min each on 16 vCPUs, summing to 2.7 h.", "HSE06 single point (24 atoms, 24 k-points, spin-polarised): 10 min on 16 vCPUs (Intel Xeon).", "HSE06 DFPT permittivity and Born charges with their ground state (24 atoms, 24 k-points, further k-points of its own for the field's response, spin-polarised): 21 min on 32 vCPUs (Intel Xeon).", "Together these used 69 vCPU-hours."]}}